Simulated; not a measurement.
{"formula": "SrNi5Sn3", "space_group": "Cmcm", "property": "relaxed structure and formation energy", "method": {"name": "r²SCAN", "program": "dft", "known_error": "On alloys and other crystals with few anions or none in our tests, it missed measured formation enthalpies by 0.05 eV per atom and volumes by 1.5% on average. Its competing phases and elements may have used any of our builds. Put on one zero, their energies agreed within 0.13 meV per atom in nine of ten, but about one magnetic run in fifty ended in another state."}, "notes": ["The values with spin–orbit coupling rest on a further run, with no atom moved. All the others leave it out.", "The hull is built from a list of measured and predicted phases of these elements, in the same method. Most of those were relaxed by a learned potential and then loosely by DFT, which in a few left the potential's cell as it was.", "In our tests the cohesive energies of 22 transition metals missed by 0.4 eV per atom on average, and a compound carries its elements' errors in proportion.", "The states at the Fermi level are averaged over about 0.1 eV.", "A label such as Ni1 counts that element's sites, in the structure's order.", "The formation energy is relative to fcc Sr (ferromagnetic in r²SCAN, unlike the real metal; the moments lower that metal by about 8 meV per Sr atom), ferromagnetic fcc Ni and grey Sn.", "Our list of phases has no other structure of this formula, so none was compared.", "r²SCAN puts grey tin, the reference for Sn, about 0.1 eV per atom too far below white tin, the metal (against the real difference in Mehl et al., arXiv:2010.07168). So a metal's formation energy can be about 0.1 eV too high for each Sn atom, as our fit to measured intermetallics also finds, with a wide scatter. That changes its energy above the hull only where elemental Sn is a competing phase."], "values": {"formation_energy_eV_per_atom": -0.226, "energy_above_hull_meV_per_atom": 70, "cohesive_energy_eV_per_atom": 4.1, "band_gap_eV": 0.0, "states_at_fermi_level_per_eV_per_atom": 0.56, "unenhanced_sommerfeld_coefficient_mJ_per_K2_per_mol_of_atoms": 1.32, "density_g_per_cm3": 7.61, "volume_Å3_per_atom": 17.87, "magnetic_order": "none", "formation_energy_with_spin_orbit_eV_per_atom": -0.226, "band_gap_with_spin_orbit_eV": 0.0, "states_at_fermi_level_with_spin_orbit_per_eV_per_atom": 0.56, "dimensions_of_bonding": 3, "is_polar": false, "nearest_neighbours_Å": {"Ni–Ni": 2.46, "Ni–Sn": 2.48, "Sr–Sn": 3.38}, "neighbours": {"Sr": "7 Sn (4 at 3.38, 2 at 3.50 and 1 at 3.55 Å), 14 Ni at 3.38 to 4.01 Å and 2 Sr at 4.05 Å [2 more Sn at 4.25 Å]", "Ni1": "6 Ni (2 at 2.46 and 4 at 2.72 Å) and 4 Sn at 2.68 Å", "Ni2": "3 Ni (1 at 2.46 and 2 at 2.78 Å), 4 Sn (1 at 2.48, 1 at 2.54 and 2 at 2.57 Å) and 2 Sr at 3.38 Å [2 more Ni at 3.28 Å]", "Ni3": "4 Sn (2 at 2.49, 1 at 2.51 and 1 at 2.53 Å), 5 Ni (2 at 2.72, 1 at 2.75 and 2 at 2.78 Å) and 1 Sr at 3.57 Å", "Sn1": "6 Ni (4 at 2.49 and 2 at 2.54 Å) and 3 Sr (2 at 3.50 and 1 at 3.55 Å) [2 more Ni at 3.26 Å]", "Sn2": "7 Ni at 2.48 to 2.68 Å and 2 Sr at 3.38 Å"}, "shortest_distances_of_other_pairs_Å": {"Sn–Sn": 3.5}, "lowest_mixture_of_other_formulas": [{"formula": "Ni3Sn2", "space_group": "Pnma", "share_of_atoms": 0.556, "formation_energy_eV_per_atom": -0.215, "structure_is_from": "the Materials Project"}, {"formula": "SrSn", "space_group": "Cmcm", "share_of_atoms": 0.222, "formation_energy_eV_per_atom": -0.795, "structure_is_from": "the Materials Project"}, {"formula": "Ni", "share_of_atoms": 0.222}], "energy_above_that_mixture_meV_per_atom": 70}, "structure": {"cell": {"a": 4.055, "b": 12.811, "c": 12.384}, "sites": [["Sr", "4c", 0, 0.1984, 0.25], ["Ni", "4a", 0, 0, 0], ["Ni", "8f", 0, 0.1785, 0.573], ["Ni", "8f", 0, 0.4555, 0.1389], ["Sn", "4c", 0, 0.9213, 0.25], ["Sn", "8f", 0, 0.3702, 0.5437]], "relaxed_in": "r²SCAN", "before_relaxation": {"source": "a guess, made by putting other elements into a known structure and scaling its cell", "space_group": "Cmcm", "cell": {"a": 3.979, "b": 12.786, "c": 12.503}, "sites": [["Sr", "4c", 0, 0.1676, 0.25], ["Ni", "4a", 0, 0, 0], ["Ni", "8f", 0, 0.1923, 0.5644], ["Ni", "8f", 0, 0.4483, 0.1432], ["Sn", "4c", 0, 0.8948, 0.25], ["Sn", "8f", 0, 0.3799, 0.5414]]}}, "notes_on_the_results": {"notes": ["DFT reaches this structure both by itself and after a learned potential has taken the relaxation's first steps. No distortion of lower symmetry was looked for, except any that an order of spins or orbitals brings, so the crystal may be unstable against one.", "No lower state came from starting with parallel or opposed spins."]}, "run_times": {"relaxation_and_ground_state": ["The learned potential PET-OMat, first guess at the structure, which DFT may not use (18 atoms): 11 s on 4 vCPUs (AMD EPYC).", "r²SCAN single point, 3 runs (18 atoms): from 30 s (96 k-points, light settings) to 48 s (40 k-points, spin-polarised) on 4 vCPUs (Intel Xeon), summing to 2.1 min.", "r²SCAN single point, 11 runs: from 11 s (18 atoms, 288 k-points) to 45 s (36 atoms, 48 k-points, spin-polarised, light settings) on 16 vCPUs, summing to 4.6 min.", "r²SCAN relaxation, 2 runs (18 atoms): 8 s (81 k-points, 5 steps) and 25 s (108 k-points, 6 steps) on 16 vCPUs.", "r²SCAN single point with band energies (18 atoms, 180 k-points, bands at 124 k-points): 49 s on 16 vCPUs (Intel Xeon).", "r²SCAN single point with density of states (18 atoms, 96 k-points, 768-point k-mesh for the density of states): 39 s on 16 vCPUs (Intel Xeon).", "r²SCAN+SOC single point with density of states (18 atoms, 96 k-points, 768-point k-mesh for the density of states): 2.5 min on 16 vCPUs (Intel Xeon).", "Together these used 2.6 vCPU-hours."]}}